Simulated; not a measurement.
{"series": "Ions by the loss of O from MoO2Cl2L (L neutral), in the gas", "what_changes": "the ligand L", "about": "These values are gathered from the members' own records, and the series may have further members that aren't given here. A pair of members is compared in the methods that have both. The methods disagree on it if two put it in opposite orders, each by more than any stated margin, and it's otherwise too close to tell if one is within that margin. Signs are counted likewise. A percentage is null where the mean size is within the margin. Agreement between methods doesn't show that they're right.", "quantities": [{"quantity": "the threshold at 0 K of dissociative attachment, with the electron on what is lost, in eV"}, {"quantity": "the threshold at 0 K of dissociative ionisation, in eV", "methods_and_checks": ["A threshold is the least energy that an electron has to bring for the parts at rest, with no barrier or resonance calculated, and a negative one means that the step gives out energy. Single points in PySCF, in a triple-zeta basis with diffuse functions (quadruple zeta for CCSD(T)), on ωB97X-D3(BJ) structures, with a shared spin–orbit shift and, unless the value is vertical, zero-point energy. A member may never have been made. Each ion has the lowest form that any start reached. Other isomers weren't searched for, and may lie lower. The check that follows covers only the members that are marked as within it. On 16 measured thresholds of dissociative ionisation (of halomethanes, three hydrides and three carbonyls), ωB97M-V is off by a mean of 0.25 eV (2.1%), which passes the limit of 3% that was set beforehand, as do its trends."], "members": [{"member": "e⁻ + MoO2Cl2(AsH3) → MoOCl2(AsH3)⁺ + O + 2 e⁻ (L = AsH3, arsine)", "note": "CCSD(T) is unsure, since its triples move it by 0.66 eV for this value.", "ωB97M-V": 12.84, "PBE0-D3(BJ)": 12.79, "r²SCAN-D4": 13.2, "B2GP-PLYP-D3(BJ)": 13.23, "CCSD(T)": 13.18}, {"member": "e⁻ + MoO2Cl2(NHMe2) → MoOCl2(NHMe2)⁺ + O + 2 e⁻ (L = NHMe2, dimethylamine)", "ωB97M-V": 12.61, "PBE0-D3(BJ)": 12.55, "r²SCAN-D4": 12.95, "B2GP-PLYP-D3(BJ)": 13.01}, {"member": "e⁻ + MoO2Cl2(NMe3) → MoOCl2(NMe3)⁺ + O + 2 e⁻ (L = NMe3, trimethylamine)", "ωB97M-V": 12.43, "PBE0-D3(BJ)": 12.37, "r²SCAN-D4": 12.76, "B2GP-PLYP-D3(BJ)": 12.81}, {"member": "e⁻ + MoO2Cl2(py) → MoOCl2(py)⁺ + O + 2 e⁻ (L = py, pyridine)", "ωB97M-V": 12.34, "PBE0-D3(BJ)": 12.29, "r²SCAN-D4": 12.69, "B2GP-PLYP-D3(BJ)": 12.75}, {"member": "e⁻ + MoO2Cl2(OH2) → MoOCl2(OH2)⁺ + O + 2 e⁻ (L = OH2, aqua)", "note": "ωB97M-V is 0.38 eV from CCSD(T) for this value, so the main value is unsure. CCSD(T) is unsure, since its triples move it by 0.63 eV for this value.", "ωB97M-V": 13.4, "PBE0-D3(BJ)": 13.36, "r²SCAN-D4": 13.74, "B2GP-PLYP-D3(BJ)": 13.83, "CCSD(T)": 13.78}, {"member": "e⁻ + MoO2Cl2(OMe2) → MoOCl2(OMe2)⁺ + O + 2 e⁻ (L = OMe2, dimethyl ether)", "ωB97M-V": 12.89, "PBE0-D3(BJ)": 12.85, "r²SCAN-D4": 13.22, "B2GP-PLYP-D3(BJ)": 13.3}, {"member": "e⁻ + MoO2Cl2(thf) → MoOCl2(thf)⁺ + O + 2 e⁻ (L = thf, tetrahydrofuran)", "ωB97M-V": 12.56, "PBE0-D3(BJ)": 12.49, "r²SCAN-D4": 12.85, "B2GP-PLYP-D3(BJ)": 12.95}, {"member": "e⁻ + MoO2Cl2(SMe2) → MoOCl2(SMe2)⁺ + O + 2 e⁻ (L = SMe2, dimethyl sulfide)", "ωB97M-V": 12.55, "PBE0-D3(BJ)": 12.47, "r²SCAN-D4": 12.83, "B2GP-PLYP-D3(BJ)": 12.93}], "agreement": {"margin": 0.05, "all methods": {"on_each_member's_sign": {"agree": 8, "disagree": 0}, "on_each_pair's_order": {"agree": 25, "disagree": 0, "too_close_to_tell": 3}}, "PBE0-D3(BJ) against ωB97M-V": {"on_each_member's_sign": {"agree": 8, "disagree": 0}, "on_each_pair's_order": {"agree": 25, "disagree": 0, "too_close_to_tell": 3}, "mean_difference": -0.0563, "mean_absolute_difference_as_percent_of_the_mean_size": 0.4, "mean_absolute_difference_in_changes_between_members_as_percent_of_their_mean_size": 4.4}, "r²SCAN-D4 against ωB97M-V": {"on_each_member's_sign": {"agree": 8, "disagree": 0}, "on_each_pair's_order": {"agree": 25, "disagree": 0, "too_close_to_tell": 3}, "mean_difference": 0.327, "mean_absolute_difference_as_percent_of_the_mean_size": 2.6, "mean_absolute_difference_in_changes_between_members_as_percent_of_their_mean_size": 8.5}, "B2GP-PLYP-D3(BJ) against ωB97M-V": {"on_each_member's_sign": {"agree": 8, "disagree": 0}, "on_each_pair's_order": {"agree": 25, "disagree": 0, "too_close_to_tell": 3}, "mean_difference": 0.399, "mean_absolute_difference_as_percent_of_the_mean_size": 3.1, "mean_absolute_difference_in_changes_between_members_as_percent_of_their_mean_size": 5.4}, "CCSD(T) against ωB97M-V": {"on_each_member's_sign": {"agree": 2, "disagree": 0}, "on_each_pair's_order": {"agree": 1, "disagree": 0}, "mean_difference": 0.36, "mean_absolute_difference_as_percent_of_the_mean_size": 2.7, "mean_absolute_difference_in_changes_between_members_as_percent_of_their_mean_size": 7.1}}}, {"quantity": "the threshold at 0 K of dissociative attachment, with the electron on what remains, in eV"}]}